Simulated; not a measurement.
{"formula": "Sc4Pt2CuZn", "space_group": "R-3m", "property": "Bader charges", "method": {"name": "r²SCAN, with Bader's analysis of the density", "program": "our DFT code", "known_error": "In our tests on over 100 crystals, our DFT code's and VASP's mean charges of an element differed by 0.01 e in the median, and by about 0.3 e at most, in perchlorates, where our DFT code's match a calculation with all the electrons."}, "notes": ["A Bader charge is not an oxidation state: in a salt it's usually smaller, and in an alloy it also counts how the atoms share the space.", "Our own script averages the atoms' charges, and gives any maximum of the density on a bond between two like atoms of a non-metal or metalloid to those atoms.", "Electrons between the atoms, as in an electride, count as an atom's unless the density has a maximum there.", "The values leave out spin–orbit coupling."], "values": {"mean_charges_e": {"Sc": 1.6, "Pt": -2.32, "Cu": -0.99, "Zn": -0.77}, "mean_basin_volumes_Å3": {"Sc": 10.8, "Pt": 29.4, "Cu": 19.4, "Zn": 19.5}}, "structure": {"cell": {"a": 4.637, "c": 22.708}, "sites": [["Sc", "6c", 0, 0, 0.123], ["Sc", "6c", 0, 0, 0.3731], ["Pt", "6c", 0, 0, 0.2485], ["Cu", "3a", 0, 0, 0], ["Zn", "3b", 0, 0, 0.5]], "relaxed_in": "r²SCAN", "starting_structure": "a calculated one from the Alexandria database"}, "ground_state": {"method": "r²SCAN", "program": "our DFT code", "energy_above_hull_meV_per_atom": 2, "magnetic_order": "none"}, "run_times": {"this_property": ["Our DFT code, r²SCAN single point with Bader charges (8 atoms, 784 k-points): 25 s on 4 vCPUs (AMD EPYC)."]}}